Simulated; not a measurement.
{"formula": "CoGa4", "space_group": "Im-3m", "property": "relaxed structure and formation energy", "method": {"name": "r²SCAN", "program": "dft", "known_error": "On magnetic metals in our tests, it missed measured formation enthalpies by 0.08 eV per atom and volumes by 2% on average. Its competing phases and elements may have used any of our builds. Put on one zero, their energies agreed within 0.13 meV per atom in nine of ten, but about one magnetic run in fifty ended in another state."}, "notes": ["A learned potential took the relaxation's first steps, and DFT finished it. No distortion of lower symmetry was looked for, except any that an order of spins or orbitals brings, so the crystal may be unstable against one.", "The hull is built from a list of measured and predicted phases of these elements, in the same method. Most of those were relaxed by a learned potential and then loosely by DFT, which in a few left the potential's cell as it was.", "In our tests the cohesive energies of 22 transition metals missed by 0.4 eV per atom on average, and a compound carries its elements' errors in proportion.", "The states at the Fermi level are averaged over about 0.1 eV.", "The formation energy is relative to ferromagnetic fcc Co (lower in r²SCAN than its usual form) and α-Ga.", "Our list of phases has no other structure of this formula, so none was compared.", "r²SCAN puts the magnetic metals Cr, Fe and Co too low in energy beside many of their compounds, so one that has been made can seem unstable, most of all where that element is among its competing phases. In our tests, the formation energies of CoSb, Co₂P, Zr₂Co, HfCo₂, FeGe, FeSi and Cr₃Si lay about 0.1 to 0.2 eV per atom above measured ones, but those of Pt's alloys with Cr or Fe (CrPt₃, FePt, FePt₃ and Fe₃Pt) lay about as far below.", "r²SCAN can give a metal moments that are too large, or that the real one lacks, and can choose the wrong order."], "structure": {"cell": {"a": 5.504}, "sites": [["Co", "2a", 0, 0, 0], ["Ga", "8c", 0.25, 0.25, 0.25]], "relaxed_in": "r²SCAN", "before_relaxation": {"source": "a guess, made by putting other elements into another crystal's structure, and relaxing or resizing it with learned potentials", "space_group": "Im-3m", "cell": {"a": 5.511}, "sites": [["Co", "2a", 0, 0, 0], ["Ga", "8c", 0.25, 0.25, 0.25]]}}, "values": {"formation_energy_eV_per_atom": -0.081, "energy_above_hull_meV_per_atom": 69, "cohesive_energy_eV_per_atom": 3.3, "band_gap_eV": 0.0, "states_at_fermi_level_per_eV_per_atom": 0.5, "unenhanced_sommerfeld_coefficient_mJ_per_K2_per_mol_of_atoms": 1.18, "density_g_per_cm3": 6.73, "volume_Å3_per_atom": 16.67, "magnetic_order": "ferromagnetic", "kind_of_order_is_decided_in_this_method": true, "net_moment_μB_per_formula_unit": 1.05, "dimensions_of_bonding": 3, "is_polar": false, "nearest_neighbours_Å": {"Co–Ga": 2.38}, "neighbours": {"Co": "8 Ga at 2.38 Å [cube]", "Ga": "2 Co at 2.38 Å (180° apart) and 6 Ga at 2.75 Å"}, "lowest_mixture_of_other_formulas": [{"formula": "CoGa3", "space_group": "P4_2/mnm", "share_of_atoms": 0.8, "formation_energy_eV_per_atom": -0.187, "structure_is_from": "the Materials Project"}, {"formula": "Ga", "share_of_atoms": 0.2}], "energy_above_that_mixture_meV_per_atom": 69}, "notes_on_the_results": {"notes": ["The relaxed crystal is itself among the listed phases, one built by analogy with a form of MnGa₄."]}, "run_times": {"relaxation_and_ground_state": ["The learned potential PET-OMat, first guess at the structure, which DFT may not use (5 atoms): 10 s on 4 vCPUs (Intel Xeon).", "r²SCAN single point, 7 runs: from 4 s (5 atoms, 8×8×8 k-mesh, light settings) to 16 s (20 atoms, 128 k-points, spin-polarised, light settings) on 4 vCPUs (AMD EPYC), summing to 59 s.", "r²SCAN single point, 3 runs (spin-polarised): from 14 s (20 atoms, 128 k-points, light settings) to 16 s (10 atoms, 640 k-points) on 16 vCPUs (AMD EPYC), summing to 46 s.", "r²SCAN relaxation (5 atoms, 8×8×8 k-mesh, spin-polarised, 4 steps): 9 s on 4 vCPUs (AMD EPYC).", "r²SCAN single point with band energies (5 atoms, 11×11×11 k-mesh, bands at 107 k-points, spin-polarised): 17 s on 4 vCPUs (AMD EPYC).", "Together these used 19 vCPU-minutes."]}}